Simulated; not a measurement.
{"material": "amorphous Ga₀.₉La₀.₁O₁.₅ on 4H-SiC", "family": "amorphous insulators on GaN and silicon carbide", "design": {"channel": "4H-SiC", "host": "Ga", "guest": "La", "share": 0.1, "nitrogen": 0}, "what": "one cell of amorphous Ga₀.₉La₀.₁O₁.₅", "formula": "Ga43La5O72", "method": "Quenched from the melt with the learned potential PET-MAD, which also gave the vibrations, and relaxed with its cell in r²SCAN (our DFT code). The gap with vibrations is from one snapshot, so its difference from the gap at rest is noisy. A gap is at Γ. It passes over one filled level for every 20 anions, and up to as many empty ones that are spread over fewer than ten atoms. The optical permittivity is from r²SCAN in VASP.", "check_against_measurements": {"summary": "Barriers for holes were compared with 18 photoemission values from three groups, mostly of simple oxides on GaN. A change of insulator within one group's values was 0.63 eV off, against 1.03 eV for predicting no change, but among the metal oxides alone it was hardly better than predicting no change. Barriers for electrons failed the same check (1.6 eV off, no better than no change), and oxynitrides, the interface's own dipole and the other properties are unchecked.", "properties": {"barrier for holes": {"bar": "missed, with an error in a change of 0.63 eV, where 0.5 was allowed and predicting no change gives 1.03", "least_change_taken_as_resolved": "0.65 eV"}}, "failed": {"barrier for electrons": "an error in a change of 1.63 eV, against a bar of 0.50 and 1.60 for predicting no change"}}, "known_limit": "Against 12 measured cases on GaN and SiC, ten of this method's conduction edges were within about 0.8 eV, as often high as low. MgO's was about 3 eV too low, and that of an oxide of Al and Ti 1.5 eV too high. So a change in the barrier for electrons between insulators was no better than predicting none.", "caveats": ["By our own rule, a cell is partly crystallised if its cations' strongest Bragg peak is over half a perfect crystal's. Glassy ones have 0.15 to 0.4 of it, and some lie between.", "The hybrid's gaps of these glasses can miss those of real films by about 2 eV either way. Silica's is 9.9 eV against a measured 8.9 (Afanas'ev and Stesmans, 2000), and MgO's barriers on GaN are 2.3 eV for holes and 0.1 for electrons, against a measured 1.2 and 2.8 (Supardan and colleagues, 2019)."], "quench_ps": 15.0, "partly_crystallised": false, "density_g_cm3": 5.133, "optical_permittivity_zz": 3.515, "gap_ev": {"r2scan": 2.857, "hse06": 3.989, "dielectric_dependent_pbe0": 5.07, "dielectric_dependent_pbe0_with_vibrations": 4.872}, "cations": {"Ga": {"anions_around": 4.326, "median_bond_angstrom": 1.873}, "La": {"anions_around": 7.2, "median_bond_angstrom": 2.51}}, "largest_force_left_ev_angstrom": 0.053, "structure_from_learned_potential": {"lattice_angstrom": [[11.605, 0.0, 0.0], [0.0, 11.605, 0.0], [0.0, 0.0, 11.605]], "sites_fractional": [["O", 0.0895, 0.6368, 0.6445], ["O", 0.2066, 0.8643, 0.5904], ["O", 0.9372, 0.85, 0.5964], ["O", 0.3052, 0.1004, 0.6083], ["O", 0.3493, 0.7295, 0.391], ["O", 0.8496, 0.2127, 0.6737], ["O", 0.3646, 0.1233, 0.8403], ["Ga", 0.8002, 0.8347, 0.9711], ["La", 0.6276, 0.0656, 0.0815], ["O", 0.9362, 0.1792, 0.9583], ["O", 0.6809, 0.3922, 0.6228], ["O", 0.7438, 0.3496, 0.2634], ["O", 0.5769, 0.1409, 0.5189], ["O", 0.3322, 0.5357, 0.8939], ["Ga", 0.9505, 0.5597, 0.6151], ["O", 0.7309, 0.8208, 0.8308], ["Ga", 0.352, 0.4474, 0.2568], ["Ga", 0.7224, 0.6754, 0.7626], ["La", 0.0209, 0.3699, 0.9335], ["La", 0.4571, 0.7498, 0.5914], ["O", 0.8862, 0.425, 0.5377], ["Ga", 0.4927, 0.5535, 0.8602], ["Ga", 0.4297, 0.9713, 0.8471], ["Ga", 0.0718, 0.7716, 0.5628], ["Ga", 0.5362, 0.4178, 0.6758], ["La", 0.727, 0.2812, 0.457], ["Ga", 0.3299, 0.1727, 0.9929], ["O", 0.1617, 0.8832, 0.2108], ["O", 0.0414, 0.5054, 0.3478], ["Ga", 0.4409, 0.957, 0.3146], ["Ga", 0.9989, 0.6733, 0.8426], ["Ga", 0.6495, 0.954, 0.7757], ["O", 0.3137, 0.0537, 0.0938], ["O", 0.8732, 0.5084, 0.0202], ["Ga", 0.803, 0.0044, 0.2875], ["La", 0.9177, 0.0465, 0.5844], ["Ga", 0.2904, 0.9019, 0.0743], ["O", 0.6735, 0.1374, 0.8454], ["O", 0.081, 0.0326, 0.4436], ["O", 0.5163, 0.9081, 0.4454], ["Ga", 0.8758, 0.6355, 0.1126], ["O", 0.8231, 0.659, 0.2675], ["Ga", 0.8058, 0.7724, 0.5425], ["O", 0.7357, 0.7316, 0.0747], ["O", 0.4921, 0.3558, 0.246], ["Ga", 0.2347, 0.1349, 0.7509], ["O", 0.1481, 0.0048, 0.7621], ["O", 0.4282, 0.3302, 0.6001], ["O", 0.2218, 0.7537, 0.0478], ["Ga", 0.4224, 0.7041, 0.2562], ["Ga", 0.2286, 0.58, 0.7628], ["O", 0.9887, 0.4305, 0.7231], ["Ga", 0.1204, 0.3643, 0.6662], ["Ga", 0.0252, 0.9587, 0.856], ["O", 0.8755, 0.6296, 0.7473], ["O", 0.0706, 0.8106, 0.8078], ["O", 0.8098, 0.3563, 0.8478], ["O", 0.0192, 0.6774, 0.1773], ["Ga", 0.8845, 0.2769, 0.2242], ["O", 0.9364, 0.7425, 0.98], ["O", 0.088, 0.7578, 0.4035], ["Ga", 0.5981, 0.6558, 0.08], ["Ga", 0.9385, 0.0638, 0.0752], ["O", 0.2758, 0.3084, 0.2166], ["O", 0.065, 0.119, 0.1836], ["O", 0.4808, 0.2118, 0.0201], ["O", 0.497, 0.9146, 0.7132], ["Ga", 0.1413, 0.2528, 0.1486], ["Ga", 0.8309, 0.3693, 0.6894], ["O", 0.4057, 0.8527, 0.1904], ["O", 0.676, 0.7148, 0.6179], ["O", 0.3566, 0.582, 0.1692], ["O", 0.8984, 0.0186, 0.7897], ["O", 0.6858, 0.3006, 0.0284], ["Ga", 0.0068, 0.3827, 0.4312], ["O", 0.2482, 0.4587, 0.6612], ["O", 0.4942, 0.0948, 0.2575], ["Ga", 0.7119, 0.7744, 0.2781], ["O", 0.3456, 0.2314, 0.4203], ["Ga", 0.6259, 0.371, 0.1614], ["O", 0.7433, 0.8459, 0.4191], ["O", 0.661, 0.5744, 0.867], ["Ga", 0.2231, 0.8131, 0.3455], ["O", 0.8073, 0.9809, 0.017], ["O", 0.1096, 0.5672, 0.8751], ["O", 0.0062, 0.3383, 0.1429], ["Ga", 0.2208, 0.8489, 0.7647], ["O", 0.5286, 0.3856, 0.8343], ["Ga", 0.0725, 0.0008, 0.2875], ["O", 0.9025, 0.6539, 0.4929], ["O", 0.7703, 0.0746, 0.4254], ["Ga", 0.2211, 0.0054, 0.5128], ["O", 0.1979, 0.26, 0.0001], ["Ga", 0.8332, 0.1629, 0.8349], ["O", 0.7205, 0.9696, 0.6335], ["O", 0.5777, 0.685, 0.2404], ["O", 0.5654, 0.9599, 0.9247], ["O", 0.342, 0.4899, 0.4037], ["O", 0.9354, 0.9349, 0.2433], ["O", 0.3067, 0.8939, 0.9014], ["O", 0.2904, 0.9627, 0.3766], ["Ga", 0.9753, 0.6467, 0.3402], ["Ga", 0.431, 0.1803, 0.5433], ["Ga", 0.0669, 0.8017, 0.0929], ["Ga", 0.2987, 0.3868, 0.5095], ["O", 0.0466, 0.948, 0.0143], ["Ga", 0.6433, 0.9907, 0.4956], ["O", 0.6282, 0.5027, 0.0752], ["O", 0.1387, 0.3309, 0.5118], ["Ga", 0.3215, 0.6361, 0.0151], ["O", 0.4781, 0.676, 0.9806], ["O", 0.1335, 0.2494, 0.7688], ["O", 0.8228, 0.1333, 0.1811], ["Ga", 0.7381, 0.4543, 0.9555], ["Ga", 0.5836, 0.2582, 0.907], ["O", 0.4916, 0.57, 0.6978], ["O", 0.6795, 0.9241, 0.2231], ["Ga", 0.4024, 0.2197, 0.2742], ["O", 0.3061, 0.7174, 0.7335], ["O", 0.9255, 0.2583, 0.3784]]}, "structure_after_r2scan": {"lattice_angstrom": [[11.401, 0.041, -0.019], [0.041, 11.876, 0.03], [-0.019, 0.03, 11.576]], "sites_fractional": [["O", 0.0946, 0.6333, 0.6414], ["O", 0.2111, 0.8584, 0.589], ["O", 0.9378, 0.848, 0.5957], ["O", 0.304, 0.0968, 0.6051], ["O", 0.3467, 0.7289, 0.3898], ["O", 0.8533, 0.2111, 0.6804], ["O", 0.3635, 0.1202, 0.8365], ["Ga", 0.7989, 0.838, 0.9719], ["La", 0.6242, 0.0671, 0.0729], ["O", 0.9398, 0.1758, 0.9581], ["O", 0.6806, 0.3855, 0.6278], ["O", 0.742, 0.3476, 0.2719], ["O", 0.5772, 0.1385, 0.5184], ["O", 0.3311, 0.5371, 0.8954], ["Ga", 0.9535, 0.556, 0.6172], ["O", 0.734, 0.8093, 0.8308], ["Ga", 0.3478, 0.452, 0.2584], ["Ga", 0.7233, 0.668, 0.7619], ["La", 0.0193, 0.3704, 0.9347], ["La", 0.4508, 0.7421, 0.5865], ["O", 0.8865, 0.4245, 0.5401], ["Ga", 0.4911, 0.5554, 0.8587], ["Ga", 0.4291, 0.973, 0.84], ["Ga", 0.0725, 0.7672, 0.563], ["Ga", 0.5333, 0.4154, 0.6788], ["La", 0.7286, 0.2778, 0.4636], ["Ga", 0.331, 0.1707, 0.9895], ["O", 0.162, 0.884, 0.2085], ["O", 0.041, 0.5062, 0.3478], ["Ga", 0.4398, 0.9612, 0.3084], ["Ga", 0.9982, 0.674, 0.8479], ["Ga", 0.6445, 0.9243, 0.7638], ["O", 0.3273, 0.045, 0.0801], ["O", 0.8789, 0.5181, 0.0212], ["Ga", 0.8014, 0.0073, 0.2842], ["La", 0.9165, 0.0411, 0.5885], ["Ga", 0.2916, 0.8994, 0.0675], ["O", 0.6742, 0.1546, 0.8649], ["O", 0.0779, 0.0278, 0.4454], ["O", 0.514, 0.9102, 0.4402], ["Ga", 0.8773, 0.6405, 0.1148], ["O", 0.8232, 0.663, 0.2692], ["Ga", 0.8061, 0.7702, 0.5409], ["O", 0.7347, 0.7392, 0.078], ["O", 0.4895, 0.3623, 0.2457], ["Ga", 0.2301, 0.129, 0.7475], ["O", 0.1426, 0.001, 0.7527], ["O", 0.4279, 0.3254, 0.6033], ["O", 0.2211, 0.756, 0.0434], ["Ga", 0.4196, 0.7071, 0.2537], ["Ga", 0.2256, 0.5782, 0.7606], ["O", 0.9934, 0.4293, 0.7243], ["Ga", 0.125, 0.361, 0.6679], ["Ga", 0.0248, 0.9534, 0.8541], ["O", 0.8785, 0.6268, 0.7479], ["O", 0.0698, 0.8078, 0.8059], ["O", 0.8146, 0.3678, 0.8525], ["O", 0.0228, 0.681, 0.1797], ["Ga", 0.8808, 0.2733, 0.2265], ["O", 0.9374, 0.747, 0.9822], ["O", 0.0862, 0.7579, 0.4034], ["Ga", 0.5974, 0.6607, 0.0817], ["Ga", 0.9413, 0.0624, 0.0755], ["O", 0.2719, 0.3147, 0.2193], ["O", 0.071, 0.1185, 0.1838], ["O", 0.48, 0.2172, 0.0224], ["O", 0.488, 0.9016, 0.7077], ["Ga", 0.1401, 0.2534, 0.1503], ["Ga", 0.8341, 0.3658, 0.6945], ["O", 0.4049, 0.8533, 0.1887], ["O", 0.6745, 0.7172, 0.6199], ["O", 0.3527, 0.585, 0.1703], ["O", 0.8918, 0.0115, 0.7923], ["O", 0.688, 0.3177, 0.0355], ["Ga", 0.006, 0.3848, 0.4299], ["O", 0.2518, 0.4559, 0.6652], ["O", 0.4898, 0.0997, 0.2555], ["Ga", 0.7114, 0.78, 0.2755], ["O", 0.3473, 0.2366, 0.4201], ["Ga", 0.6274, 0.3826, 0.1681], ["O", 0.7446, 0.8453, 0.4177], ["O", 0.66, 0.5754, 0.8706], ["Ga", 0.2213, 0.8144, 0.3437], ["O", 0.8079, 0.9804, 0.0172], ["O", 0.1087, 0.5677, 0.8775], ["O", 0.0014, 0.3347, 0.1428], ["Ga", 0.2223, 0.8435, 0.7617], ["O", 0.5241, 0.3921, 0.8384], ["Ga", 0.0763, 0.0019, 0.2873], ["O", 0.9031, 0.6515, 0.4959], ["O", 0.7724, 0.0717, 0.4253], ["Ga", 0.2215, 0.9986, 0.5141], ["O", 0.1981, 0.2567, 0.0017], ["Ga", 0.8328, 0.1552, 0.8385], ["O", 0.7169, 0.9655, 0.6308], ["O", 0.577, 0.6903, 0.2419], ["O", 0.5723, 0.9602, 0.9095], ["O", 0.3445, 0.4907, 0.4071], ["O", 0.9367, 0.9422, 0.2349], ["O", 0.3066, 0.8932, 0.8939], ["O", 0.2869, 0.9614, 0.374], ["Ga", 0.9765, 0.6461, 0.3415], ["Ga", 0.4294, 0.18, 0.5436], ["Ga", 0.0666, 0.804, 0.0937], ["Ga", 0.3007, 0.386, 0.5094], ["O", 0.0508, 0.9478, 0.012], ["Ga", 0.641, 0.9905, 0.4912], ["O", 0.6367, 0.5139, 0.0865], ["O", 0.1404, 0.3339, 0.5118], ["Ga", 0.3182, 0.6363, 0.0147], ["O", 0.476, 0.6776, 0.9807], ["O", 0.1321, 0.2445, 0.7665], ["O", 0.8195, 0.1344, 0.1795], ["Ga", 0.7414, 0.4614, 0.9612], ["Ga", 0.5863, 0.273, 0.916], ["O", 0.4934, 0.5669, 0.6946], ["O", 0.6757, 0.9283, 0.2224], ["Ga", 0.4042, 0.2277, 0.2736], ["O", 0.3063, 0.7118, 0.7334], ["O", 0.9286, 0.2586, 0.3803]]}, "run_times": ["r²SCAN and HSE06 on the channel's crystal in our DFT code (8 atoms): 8 s on 16 vCPUs (Intel Xeon).", "melt, quench and vibrations of the glass with PET-MAD, 6 runs (120 atoms): 1,755 to 3,401 s each on 4 vCPUs (AMD EPYC, Intel Xeon).", "r²SCAN relaxation of the glass in our DFT code, 6 runs (120 atoms): 153 to 1,069 s each on 16 vCPUs (AMD EPYC, Intel Xeon).", "levels of the glass in our DFT code, once with HSE06 and twice with dielectric-dependent PBE0, 6 runs (120 atoms): 466 to 1,657 s each on 16 vCPUs (AMD EPYC, Intel Xeon).", "melt and quench of the insulator on the channel with PET-MAD, 10 runs (290 atoms): 1,065 to 2,016 s each on 16 vCPUs (AMD EPYC).", "r²SCAN relaxation of the stack in our DFT code, 10 runs (386 atoms): 234 to 537 s each on 16 vCPUs (Intel Xeon)."]}